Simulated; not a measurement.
{"subject": "Diffusion of Ni as an interstitial, at charge 0, along the Σ3 (112)[1-10] symmetric tilt boundary of Si (diamond)", "series": ["Interstitials diffusing along the Σ3 (112)[1-10] symmetric tilt boundary of Si (diamond), in which the moving element or its charge changes", "Diffusion of Ni as an interstitial, at charge 0, along grain boundaries of Si (diamond), in which the boundary changes"], "method": "Plane-wave PAW r²SCAN, at a cutoff of 480 eV, with no spin–orbit coupling, zero-point energy, tunnelling or entropy. The periodic cell has 224 sites and one defect, 10.2 Å from its images. Its size is fixed, as are the atoms at its second boundary, 15.9 Å away. The perfect crystal's cell has 216 sites, and meshes that are about as dense. A learned potential proposed the defect's forms and the hops between them, some of several atoms at once, within about 4.5 Å of the boundary. An optimiser of ours then relaxed on r²SCAN's forces the forms that might be lowest, and the forms and saddles of the lowest routes, aiming at 0.03 eV/Å, on 3 k-points and with a Gaussian smearing of 0.01 eV. Those runs had no spin. Hops in which atoms pass from site to site in a ring round the cell were left out. Each relaxed hop was traced from end to end, in steps that move no atom by more than about 0.7 Å, so a short one may have no points but its ends and its top. No frequencies were calculated. Each energy is a single point on 3 k-points, with a search for lower electronic states, extrapolated from a smearing of 0.01 eV. In the hybrids that search is the program's lighter one. The other methods are such single points on r²SCAN's deciding structures, on 3 k-points, scaled to their own volume of Si: HSE06 (360 eV, lengths × 0.999), DD-PBE0 (360 eV, lengths × 1.0024) and PBEsol (360 eV, lengths × 0.9978). Lengths, charges and moments are r²SCAN's. DD-PBE0 is a dielectric-dependent hybrid, whose share of exact exchange, 0.085, is one over r²SCAN's electronic permittivity of the host. Levels are means over the k-points, counted from the perfect crystal's valence edge. One with little share near the defect is the host's. A route is a chain of hops that carries Ni on without end, at least partly along the named direction, and its migration barrier is its highest point over that defect's lowest form. Each migration barrier counts from the lowest state in its own cell, so where the boundary binds the mover it can have a higher one than the crystal and still carry more.", "known_errors": "In random cases with a gap, a second search, twice as hard and on another potential, changed the easiest direction's value by 0.14 eV on average (10% of the mean value), and by over 0.1 eV in 2 of 12, and the other direction's by 0.05 eV on average (3% of the mean value), and by over 0.1 eV in 1 of 10. In tests, mostly of metals' grain boundaries, a new search in a cell of about twice the area changed the easiest direction's value by 0.15 eV on average (8% of the mean value), and by over 0.1 eV in 7 of 12, and the other direction's by 0.13 eV on average (6% of the mean value), and by over 0.1 eV in 3 of 11. One ordered boundary or interface at 0 K isn't a real one, which is more disordered and has many routes.", "lab_check": "Too few measurements could be compared to pass or fail our migration barriers in semiconductors. The mean error of r²SCAN was 1.39 eV for 5 activation energies of guests in polycrystalline Si, two of them of one guest (51% of their size, with 4 of ours too low). A dopant's measured one includes the cost of forming the defect that carries it, which a migration barrier doesn't. Counted instead from the dopant on its site, as we did only afterwards, As's two values are 30 and 33% too low.", "clean_boundary": {"method": "r²SCAN", "crystal": "diamond", "sigma": 3, "disorientation_deg": 60.0, "energy_J_m2": 0.426, "excess_volume_A": 0.39, "work_of_separation_J_m2": 2.94, "roomiest_hole_radius_A": 3.09, "roomiest_hole_radius_in_the_bulk_A": 2.36, "repeat_in_coincidence_cells": 2, "found_by": "A search of 14,208 trials on interatomic potentials, ranked by the learned PET-MAD, varied the grains' slide, the boundary's number of atoms and its repeat, at the crystal's composition. r²SCAN relaxed the lowest candidates, and this is the lowest of those that ended soundly, or the simplest that ties with it.", "potential's_drop_across_each_grain_of_this_cell_V": 0.13}, "gap_of_the_perfect_crystal_eV": {"r²SCAN": 0.77, "HSE06": 1.14, "DD-PBE0": 0.99, "PBEsol": 0.47}, "in_the_perfect_crystal": [{"defect": "Ni as an interstitial", "searched": {"PET-MAD": {"starts": 47, "forms": 1, "paths": 4}, "r²SCAN": {"forms": 1, "paths": 1}}, "forms": [{"form": "A", "Ni": {"neighbours_A": {"Si": [2.29, 2.29, 2.29, 2.35, 2.36, 2.36]}, "next_atom_beyond_those_A": 3.21, "Voronoi_volume_A3": 15.1, "Bader_charge_e": -0.26}, "levels": {"r²SCAN": {"highest_filled": {"eV": -0.05, "share_near_the_defect": 0.23}, "lowest_empty": {"eV": 0.94, "share_near_the_defect": 0.07}}, "HSE06": {"highest_filled": {"eV": -0.05, "share_near_the_defect": 0.21}, "lowest_empty": {"eV": 1.31, "share_near_the_defect": 0.06}}}, "over_the_lowest_form_eV": {"r²SCAN": 0.0}}], "main_hops": [{"hop": 1, "between_forms": ["A", "A"], "atoms_that_move_A": [["Ni", 1.96]], "Ni_at_the_top": {"neighbours_A": {"Si": [2.33, 2.33, 2.46, 2.47, 2.52, 2.71, 2.72, 2.72, 2.72, 2.92]}, "next_atom_beyond_those_A": 4.33, "Voronoi_volume_A3": 14.7, "Bader_charge_e": -0.05}, "levels": {"r²SCAN": {"highest_filled": {"eV": -0.09, "share_near_the_defect": 0.23}, "lowest_empty": {"eV": 0.91, "share_near_the_defect": 0.13}}, "HSE06": {"highest_filled": {"eV": -0.11, "share_near_the_defect": 0.12}, "lowest_empty": {"eV": 1.3, "share_near_the_defect": 0.1}}}, "top_over_its_two_ends_eV": {"r²SCAN": [0.13, 0.13]}, "top_over_the_lowest_form_eV": {"r²SCAN": 0.13}}], "lowest_route_in_any_direction": {"hops_in_a_repeat": 2, "repeat_A": 3.85, "highest_hop": 1, "migration_barrier_eV": {"r²SCAN": 0.13, "HSE06": 0.13, "DD-PBE0": 0.1, "PBEsol": 0.05}}}], "at_the_boundary": [{"defect": "Ni as an interstitial", "searched": {"PET-MAD": {"starts": 242, "forms": 69, "paths": 747}, "r²SCAN": {"forms": 10, "paths": 8, "further_tops_looked_at": 22}}, "forms": [{"form": "A", "Ni": {"height_A": 0.2, "neighbours_A": {"Si": [2.26, 2.29, 2.41, 2.41, 2.41, 2.44]}, "next_atom_beyond_those_A": 3.74, "Voronoi_volume_A3": 21.0}, "levels": {"r²SCAN": {"highest_filled": {"eV": -0.27, "share_near_the_defect": 0.42}, "lowest_empty": {"eV": 1.02, "share_near_the_defect": 0.18}}, "HSE06": {"highest_filled": {"eV": -0.28, "share_near_the_defect": 0.35}, "lowest_empty": {"eV": 1.4, "share_near_the_defect": 0.15}}}, "over_the_lowest_form_eV": {"r²SCAN": 0.0}}, {"form": "B", "Ni": {"height_A": 3.09, "neighbours_A": {"Si": [2.27, 2.28, 2.33, 2.35, 2.36, 2.5]}, "next_atom_beyond_those_A": 3.55, "Voronoi_volume_A3": 18.1}, "levels": {"r²SCAN": {"highest_filled": {"eV": -0.24, "share_near_the_defect": 0.38}, "lowest_empty": {"eV": 1.06, "share_near_the_defect": 0.08}}}, "over_the_lowest_form_eV": {"r²SCAN": 0.48}}, {"form": "C", "Ni": {"height_A": 4.71, "neighbours_A": {"Si": [2.29, 2.3, 2.32, 2.34, 2.36, 2.43]}, "next_atom_beyond_those_A": 2.92, "Voronoi_volume_A3": 14.8}, "levels": {"r²SCAN": {"highest_filled": {"eV": -0.22, "share_near_the_defect": 0.46}, "lowest_empty": {"eV": 1.06, "share_near_the_defect": 0.1}}}, "over_the_lowest_form_eV": {"r²SCAN": 0.57}}, {"form": "D", "Ni": {"height_A": 4.7, "neighbours_A": {"Si": [2.3, 2.3, 2.32, 2.34, 2.37, 2.43]}, "next_atom_beyond_those_A": 2.91, "Voronoi_volume_A3": 14.7}, "levels": {"r²SCAN": {"highest_filled": {"eV": -0.19, "share_near_the_defect": 0.45}, "lowest_empty": {"eV": 1.06, "share_near_the_defect": 0.09}}}, "over_the_lowest_form_eV": {"r²SCAN": 0.58}}, {"form": "E", "Ni": {"height_A": 3.86, "neighbours_A": {"Si": [2.28, 2.29, 2.3, 2.34, 2.35, 2.37]}, "next_atom_beyond_those_A": 3.22, "Voronoi_volume_A3": 15.1}, "levels": {"r²SCAN": {"highest_filled": {"eV": -0.2, "share_near_the_defect": 0.4}, "lowest_empty": {"eV": 1.06, "share_near_the_defect": 0.08}}}, "over_the_lowest_form_eV": {"r²SCAN": 0.61}}, {"form": "F", "Ni": {"height_A": 4.43, "neighbours_A": {"Si": [2.29, 2.3, 2.3, 2.35, 2.35, 2.36]}, "next_atom_beyond_those_A": 3.02, "Voronoi_volume_A3": 14.7}, "levels": {"r²SCAN": {"highest_filled": {"eV": -0.18, "share_near_the_defect": 0.43}, "lowest_empty": {"eV": 1.07, "share_near_the_defect": 0.1}}}, "over_the_lowest_form_eV": {"r²SCAN": 0.62}}, {"form": "G", "Ni": {"height_A": 4.89, "neighbours_A": {"Si": [2.3, 2.3, 2.3, 2.34, 2.34, 2.35]}, "next_atom_beyond_those_A": 3.22, "Voronoi_volume_A3": 15.1}, "levels": {"r²SCAN": {"highest_filled": {"eV": -0.21, "share_near_the_defect": 0.38}, "lowest_empty": {"eV": 1.06, "share_near_the_defect": 0.09}}}, "over_the_lowest_form_eV": {"r²SCAN": 0.63}}, {"form": "H", "Ni": {"height_A": 4.45, "neighbours_A": {"Si": [2.29, 2.29, 2.36, 2.41, 2.41, 2.49]}, "next_atom_beyond_those_A": 2.79, "Voronoi_volume_A3": 14.7}, "levels": {"r²SCAN": {"highest_filled": {"eV": -0.22, "share_near_the_defect": 0.47}, "lowest_empty": {"eV": 1.06, "share_near_the_defect": 0.14}}}, "over_the_lowest_form_eV": {"r²SCAN": 0.74}}, {"form": "I", "Ni": {"height_A": 4.58, "neighbours_A": {"Si": [2.27, 2.3, 2.32, 2.35, 2.36, 2.4]}, "next_atom_beyond_those_A": 3.1, "Voronoi_volume_A3": 15.0}, "levels": {"r²SCAN": {"highest_filled": {"eV": -0.21, "share_near_the_defect": 0.43}, "lowest_empty": {"eV": 1.05, "share_near_the_defect": 0.1}}}, "over_the_lowest_form_eV": {"r²SCAN": 0.74}}], "main_hops": [{"hop": 1, "between_forms": ["F", "D"], "atoms_that_move_A": [["Ni", 4.79]], "Ni_at_the_top": {"height_A": 4.45, "neighbours_A": {"Si": [2.29, 2.29, 2.34, 2.46, 2.49, 2.63, 2.72, 2.82, 2.82]}, "next_atom_beyond_those_A": 3.13, "Voronoi_volume_A3": 14.5}, "levels": {"r²SCAN": {"highest_filled": {"eV": -0.1, "share_near_the_defect": 0.64}, "lowest_empty": {"eV": 1.06, "share_near_the_defect": 0.19}}, "HSE06": {"highest_filled": {"eV": -0.19, "share_near_the_defect": 0.51}, "lowest_empty": {"eV": 1.44, "share_near_the_defect": 0.13}}}, "top_over_its_two_ends_eV": {"r²SCAN": [0.12, 0.16]}, "top_over_the_lowest_form_eV": {"r²SCAN": 0.74}}, {"hop": 2, "between_forms": ["F", "C"], "atoms_that_move_A": [["Ni", 1.97]], "Ni_at_the_top": {"height_A": 4.45, "neighbours_A": {"Si": [2.29, 2.29, 2.33, 2.46, 2.48, 2.63, 2.72, 2.82, 2.82]}, "next_atom_beyond_those_A": 3.13, "Voronoi_volume_A3": 14.5}, "levels": {"r²SCAN": {"highest_filled": {"eV": -0.1, "share_near_the_defect": 0.59}, "lowest_empty": {"eV": 1.06, "share_near_the_defect": 0.13}}}, "top_over_its_two_ends_eV": {"r²SCAN": [0.12, 0.17]}, "top_over_the_lowest_form_eV": {"r²SCAN": 0.74}}, {"hop": 3, "between_forms": ["C", "D"], "atoms_that_move_A": [["Ni", 2.68]], "Ni_at_the_top": {"height_A": 5.42, "neighbours_A": {"Si": [2.27, 2.36, 2.41, 2.47, 2.49, 2.54, 2.68, 2.84, 2.89]}, "next_atom_beyond_those_A": 3.03, "Voronoi_volume_A3": 14.6}, "levels": {"r²SCAN": {"highest_filled": {"eV": -0.19, "share_near_the_defect": 0.51}, "lowest_empty": {"eV": 1.04, "share_near_the_defect": 0.18}}, "HSE06": {"highest_filled": {"eV": -0.27, "share_near_the_defect": 0.35}, "lowest_empty": {"eV": 1.44, "share_near_the_defect": 0.14}}}, "top_over_its_two_ends_eV": {"r²SCAN": [0.18, 0.17]}, "top_over_the_lowest_form_eV": {"r²SCAN": 0.74}}, {"hop": 4, "between_forms": ["E", "I"], "atoms_that_move_A": [["Ni", 2.07]], "Ni_at_the_top": {"height_A": 4.12, "neighbours_A": {"Si": [2.26, 2.33, 2.37, 2.43, 2.47, 2.69, 2.8, 2.83]}, "next_atom_beyond_those_A": 2.97, "Voronoi_volume_A3": 14.8}, "levels": {"r²SCAN": {"highest_filled": {"eV": -0.22, "share_near_the_defect": 0.49}, "lowest_empty": {"eV": 1.06, "share_near_the_defect": 0.13}}}, "top_over_its_two_ends_eV": {"r²SCAN": [0.2, 0.07]}, "top_over_the_lowest_form_eV": {"r²SCAN": 0.81}}, {"hop": 5, "between_forms": ["G", "H"], "atoms_that_move_A": [["Ni", 4.18]], "Ni_at_the_top": {"height_A": 6.01, "neighbours_A": {"Si": [2.3, 2.35, 2.36, 2.51, 2.58, 2.66, 2.66, 2.83, 2.87, 2.9]}, "next_atom_beyond_those_A": 4.26, "Voronoi_volume_A3": 14.8}, "levels": {"r²SCAN": {"highest_filled": {"eV": -0.18, "share_near_the_defect": 0.62}, "lowest_empty": {"eV": 1.01, "share_near_the_defect": 0.28}}}, "top_over_its_two_ends_eV": {"r²SCAN": [0.19, 0.08]}, "top_over_the_lowest_form_eV": {"r²SCAN": 0.82}}, {"hop": 6, "between_forms": ["B", "E"], "atoms_that_move_A": [["Ni", 2.41]], "Ni_at_the_top": {"height_A": 3.94, "neighbours_A": {"Si": [2.27, 2.35, 2.42, 2.44, 2.54, 2.56, 2.7, 2.87]}, "next_atom_beyond_those_A": 2.89, "Voronoi_volume_A3": 14.9}, "levels": {"r²SCAN": {"highest_filled": {"eV": -0.21, "share_near_the_defect": 0.51}, "lowest_empty": {"eV": 1.02, "share_near_the_defect": 0.2}}, "HSE06": {"highest_filled": {"eV": -0.29, "share_near_the_defect": 0.29}, "lowest_empty": {"eV": 1.42, "share_near_the_defect": 0.15}}}, "top_over_its_two_ends_eV": {"r²SCAN": [0.35, 0.22]}, "top_over_the_lowest_form_eV": {"r²SCAN": 0.83}}, {"hop": 7, "between_forms": ["B", "H"], "atoms_that_move_A": [["Ni", 4.53]], "Ni_at_the_top": {"height_A": 3.94, "neighbours_A": {"Si": [2.27, 2.35, 2.42, 2.43, 2.55, 2.56, 2.7, 2.86, 2.88]}, "next_atom_beyond_those_A": 3.08, "Voronoi_volume_A3": 14.9}, "levels": {"r²SCAN": {"highest_filled": {"eV": -0.21, "share_near_the_defect": 0.61}, "lowest_empty": {"eV": 1.02, "share_near_the_defect": 0.3}}, "HSE06": {"highest_filled": {"eV": -0.29, "share_near_the_defect": 0.39}, "lowest_empty": {"eV": 1.42, "share_near_the_defect": 0.24}}}, "top_over_its_two_ends_eV": {"r²SCAN": [0.35, 0.09]}, "top_over_the_lowest_form_eV": {"r²SCAN": 0.83}}], "lowest_route_along_[1-10]": {"hops_in_a_repeat": 3, "repeat_A": {"[1-10]": 7.7, "[11-1]": 0.0}, "highest_hop": 3, "migration_barrier_eV": {"r²SCAN": 0.74, "HSE06": 0.75, "DD-PBE0": 0.7, "PBEsol": 0.59}}, "lowest_route_along_[11-1]": {"hops_in_a_repeat": 5, "repeat_A": {"[1-10]": 3.85, "[11-1]": 9.43}, "highest_hop": 7, "migration_barrier_eV": {"r²SCAN": 0.83, "HSE06": 0.82, "DD-PBE0": 0.78, "PBEsol": 0.68}}}], "result": {"in the perfect crystal": {"migration_barrier_eV": {"r²SCAN": 0.13, "HSE06": 0.13, "DD-PBE0": 0.1, "PBEsol": 0.05}}, "along [1-10]": {"migration_barrier_eV": {"r²SCAN": 0.74, "HSE06": 0.75, "DD-PBE0": 0.7, "PBEsol": 0.59}}, "along [11-1]": {"migration_barrier_eV": {"r²SCAN": 0.83, "HSE06": 0.82, "DD-PBE0": 0.78, "PBEsol": 0.68}}, "segregation_energy_eV_negative_if_bound": {"r²SCAN": -0.72, "HSE06": -0.71, "DD-PBE0": -0.7, "PBEsol": -0.64}, "easiest_top_over_the_lowest_state_in_the_perfect_crystal_eV": {"r²SCAN": 0.02, "HSE06": 0.03, "DD-PBE0": 0.0, "PBEsol": -0.05}, "easiest_direction_less_the_perfect_crystal_eV": {"r²SCAN": 0.61, "HSE06": 0.61, "DD-PBE0": 0.6, "PBEsol": 0.54}, "agreement": "The methods agree on the sign. In r²SCAN, HSE06, DD-PBE0 and PBEsol the migration barrier is higher along the boundary. They span 0.07 eV, or 11% of the largest.", "with_the_segregation_energy_counted": {"about": "That difference plus the segregation energy is the change in the activation energy of the flux that this defect carries, while it's dilute and in equilibrium with the perfect crystal. A strongly bound one soon fills its sites, and then gains less. Another defect may carry more.", "easiest_direction_less_the_perfect_crystal_eV": {"r²SCAN": -0.11, "HSE06": -0.1, "DD-PBE0": -0.1, "PBEsol": -0.1}, "agreement": "The methods agree on the sign. In r²SCAN, HSE06, DD-PBE0 and PBEsol that flux has a lower activation energy along the boundary. They span 0.01 eV, or 9% of the largest."}, "log10_rates": {"about": "The common logarithm of (kT/h) exp(−E/kT), per second, with that migration barrier as E. The prefactor is assumed, and entropies and correlation are left out, so it may be off by a few powers of ten. It's for a defect that is already there.", "at_400_C": {"easiest direction": {"r²SCAN": 7.6, "HSE06": 7.5, "DD-PBE0": 7.9, "PBEsol": 8.7, "spread": 1.2}, "perfect crystal": {"r²SCAN": 12.2, "HSE06": 12.2, "DD-PBE0": 12.4, "PBEsol": 12.8, "spread": 0.6}}, "at_1000_C": {"easiest direction": {"r²SCAN": 10.5, "HSE06": 10.5, "DD-PBE0": 10.7, "PBEsol": 11.1, "spread": 0.6}, "perfect crystal": {"r²SCAN": 12.9, "HSE06": 12.9, "DD-PBE0": 13.0, "PBEsol": 13.2, "spread": 0.3}}}}, "structures": {"of": "Ni as an interstitial, at the boundary, relaxed in r²SCAN", "cell_A": [[11.549, 9.4297, 0.0], [-3.8497, 9.4297, 0.0], [0.0, 0.0, 31.8957]], "boundary_at_z_A": 15.95, "symbols": "Si Si Si Si Si Si Si Si Si Si Si Si Si Si Si Si Si Si Si Si Si Si Si Si Si Si Si Si Si Si Si Si Si Si Si Si Si Si Si Si Si Si Si Si Si Si Si Si Si Si Si Si Si Si Si Si Si Si Si Si Si Si Si Si Si Si Si Si Si Si Si Si Si Si Si Si Si Si Si Si Si Si Si Si Si Si Si Si Si Si Si Si Si Si Si Si Si Si Si Si Si Si Si Si Si Si Si Si Si Si Si Si Si Si Si Si Si Si Si Si Si Si Si Si Si Si Si Si Si Si Si Si Si Si Si Si Si Si Si Si Si Si Si Si Si Si Si Si Si Si Si Si Si Si Si Si Si Si Si Si Si Si Si Si Si Si Si Si Si Si Si Si Si Si Si Si Si Si Si Si Si Si Si Si Si Si Si Si Si Si Si Si Si Si Si Si Si Si Si Si Si Si Si Si Si Si Si Si Si Si Si Si Si Si Si Si Si Si Si Si Si Si Si Si Ni", "lowest_form_A": [[4.71, 0.81, 0.08], [1.07, 0.82, 0.08], [6.74, 2.03, 0.44], [2.89, 2.27, 0.5], [4.88, 6.32, 1.68], [8.6, 6.32, 1.68], [5.51, 8.61, 1.72], [7.97, 8.61, 1.73], [6.74, 3.99, 31.01], [2.89, 4.15, 31.02], [4.86, 5.39, 31.42], [8.62, 5.39, 31.42], [8.56, 10.24, 0.08], [4.92, 10.25, 0.08], [10.59, 11.46, 0.44], [6.74, 11.7, 0.5], [8.73, 15.75, 1.68], [12.44, 15.75, 1.68], [9.36, 18.04, 1.72], [11.82, 18.04, 1.73], [10.59, 13.42, 31.01], [6.74, 13.58, 31.02], [8.71, 14.82, 31.42], [12.47, 14.82, 31.42], [6.74, 2.99, 2.67], [2.89, 3.18, 2.69], [2.89, 5.58, 2.74], [6.74, 5.37, 2.78], [0.99, 2.34, 3.81], [4.79, 2.33, 3.82], [4.89, 9.41, 3.86], [8.58, 9.41, 3.88], [10.6, 8.64, 4.91], [2.89, 6.28, 4.98], [6.74, 6.22, 4.99], [6.72, 8.6, 5.08], [8.67, 3.12, 6.02], [4.81, 3.12, 6.04], [8.67, 5.48, 6.09], [4.8, 5.47, 6.1], [6.75, 2.34, 7.13], [2.88, 2.33, 7.13], [10.61, 9.41, 7.17], [6.72, 9.4, 7.28], [8.69, 8.61, 8.3], [8.67, 6.26, 8.31], [4.81, 6.25, 8.33], [4.79, 8.6, 8.39], [6.76, 3.13, 9.33], [2.88, 3.13, 9.33], [6.75, 5.5, 9.44], [2.88, 5.49, 9.45], [4.82, 2.31, 10.36], [0.97, 2.28, 10.39], [8.68, 9.41, 10.51], [4.8, 9.38, 10.65], [6.77, 6.3, 11.69], [2.86, 6.31, 11.69], [6.81, 8.66, 11.75], [10.53, 8.68, 11.78], [4.82, 3.2, 12.49], [8.66, 3.02, 12.59], [4.82, 5.52, 12.71], [8.66, 5.38, 12.73], [2.97, 2.43, 13.72], [6.66, 2.44, 13.72], [3.58, 0.14, 13.92], [6.05, 0.15, 13.93], [4.81, 5.43, 15.06], [8.66, 5.3, 15.07], [6.7, 4.04, 15.47], [2.94, 4.02, 15.47], [6.83, 8.62, 16.03], [10.5, 8.62, 16.03], [4.81, 7.39, 16.39], [8.66, 7.19, 16.44], [6.67, 3.11, 17.62], [2.96, 3.1, 17.63], [6.04, 0.81, 17.67], [3.58, 0.8, 17.68], [4.81, 6.43, 18.62], [8.66, 6.26, 18.64], [8.65, 3.86, 18.68], [4.81, 4.05, 18.72], [10.56, 7.08, 19.76], [6.76, 7.09, 19.78], [6.66, 0.01, 19.81], [2.97, 0.01, 19.83], [0.96, 0.79, 20.86], [8.66, 3.15, 20.93], [4.82, 3.2, 20.94], [4.82, 0.83, 21.03], [2.88, 6.3, 21.97], [6.74, 6.31, 21.99], [2.88, 3.95, 22.04], [6.74, 3.96, 22.05], [4.8, 7.09, 23.08], [8.67, 7.1, 23.08], [0.94, 0.01, 23.12], [4.83, 0.03, 23.23], [2.86, 0.82, 24.24], [2.88, 3.17, 24.26], [6.74, 3.18, 24.28], [6.75, 0.83, 24.35], [4.8, 6.3, 25.29], [8.68, 6.3, 25.29], [4.8, 3.93, 25.39], [8.67, 3.94, 25.4], [6.73, 7.11, 26.31], [10.59, 7.15, 26.36], [2.87, 0.03, 26.45], [6.74, 0.06, 26.61], [4.78, 3.13, 27.64], [8.69, 3.13, 27.64], [4.73, 0.76, 27.71], [1.03, 0.76, 27.73], [6.74, 6.23, 28.44], [2.89, 6.42, 28.54], [6.74, 3.91, 28.66], [2.89, 4.06, 28.68], [8.59, 6.99, 29.66], [4.89, 7.0, 29.67], [7.97, 9.28, 29.87], [5.51, 9.28, 29.88], [10.59, 12.42, 2.67], [6.74, 12.61, 2.69], [6.74, 15.01, 2.74], [10.59, 14.8, 2.78], [4.84, 11.76, 3.81], [8.64, 11.76, 3.82], [8.74, 18.84, 3.86], [12.43, 18.84, 3.88], [14.45, 18.07, 4.9], [6.74, 15.71, 4.98], [10.58, 15.65, 4.99], [10.57, 18.02, 5.08], [12.52, 12.55, 6.02], [8.66, 12.55, 6.04], [12.52, 14.9, 6.09], [8.65, 14.9, 6.1], [10.6, 11.77, 7.13], [6.73, 11.76, 7.13], [14.46, 18.84, 7.17], [10.57, 18.83, 7.28], [12.54, 18.04, 8.29], [12.52, 15.69, 8.31], [8.66, 15.68, 8.33], [8.64, 18.03, 8.39], [10.6, 12.56, 9.34], [6.72, 12.56, 9.33], [10.6, 14.93, 9.44], [6.73, 14.93, 9.46], [8.66, 11.75, 10.36], [4.81, 11.71, 10.41], [12.53, 18.83, 10.5], [8.66, 18.81, 10.66], [10.62, 15.72, 11.69], [6.71, 15.74, 11.7], [10.67, 18.09, 11.75], [14.37, 18.1, 11.78], [8.64, 12.64, 12.48], [12.55, 12.45, 12.57], [8.66, 14.95, 12.71], [12.52, 14.8, 12.73], [6.8, 11.86, 13.72], [10.52, 11.88, 13.62], [7.41, 9.58, 13.91], [9.86, 9.57, 13.92], [8.66, 14.85, 15.06], [12.52, 14.69, 15.07], [10.54, 13.44, 15.46], [6.77, 13.46, 15.47], [10.69, 18.03, 16.03], [14.32, 18.03, 16.03], [8.67, 16.82, 16.39], [12.51, 16.57, 16.44], [10.52, 12.52, 17.63], [6.79, 12.54, 17.63], [9.8, 10.21, 17.75], [7.37, 10.24, 17.7], [8.67, 15.85, 18.61], [12.51, 15.67, 18.64], [12.51, 13.27, 18.68], [8.66, 13.47, 18.71], [14.41, 16.52, 19.76], [10.61, 16.51, 19.77], [10.52, 9.43, 19.84], [6.8, 9.44, 19.86], [4.79, 10.22, 20.87], [12.51, 12.58, 20.92], [8.67, 12.63, 20.93], [8.67, 10.26, 21.03], [6.73, 15.73, 21.97], [10.59, 15.74, 21.99], [6.73, 13.38, 22.04], [10.6, 13.38, 22.05], [8.65, 16.51, 23.08], [12.52, 16.53, 23.08], [4.78, 9.45, 23.13], [8.68, 9.46, 23.23], [6.71, 10.24, 24.24], [6.73, 12.59, 24.26], [10.59, 12.61, 24.28], [10.61, 10.26, 24.34], [8.65, 15.73, 25.28], [12.52, 15.73, 25.29], [8.65, 13.36, 25.39], [12.52, 13.37, 25.4], [10.58, 16.54, 26.31], [14.44, 16.58, 26.36], [6.72, 9.46, 26.45], [10.6, 9.49, 26.61], [8.63, 12.56, 27.64], [12.54, 12.56, 27.64], [8.59, 10.19, 27.7], [4.88, 10.2, 27.73], [10.59, 15.66, 28.44], [6.74, 15.85, 28.54], [10.58, 13.34, 28.66], [6.74, 13.49, 28.68], [12.43, 16.42, 29.66], [8.74, 16.42, 29.67], [11.82, 18.71, 29.87], [9.36, 18.71, 29.88], [10.46, 11.02, 15.74]], "top_of_the_easiest_route_A": [[4.71, 0.81, 0.08], [1.07, 0.82, 0.08], [6.74, 2.03, 0.44], [2.89, 2.27, 0.5], [4.88, 6.32, 1.68], [8.6, 6.32, 1.68], [5.51, 8.61, 1.72], [7.97, 8.61, 1.73], [6.74, 3.99, 31.01], [2.89, 4.15, 31.02], [4.86, 5.39, 31.42], [8.62, 5.39, 31.42], [8.56, 10.24, 0.08], [4.92, 10.25, 0.08], [10.59, 11.46, 0.44], [6.74, 11.7, 0.5], [8.73, 15.75, 1.68], [12.44, 15.75, 1.68], [9.36, 18.04, 1.72], [11.82, 18.04, 1.73], [10.59, 13.42, 31.01], [6.74, 13.58, 31.02], [8.71, 14.82, 31.42], [12.47, 14.82, 31.42], [6.74, 2.99, 2.67], [2.89, 3.18, 2.69], [2.89, 5.58, 2.74], [6.74, 5.37, 2.78], [0.99, 2.33, 3.81], [4.79, 2.33, 3.82], [4.89, 9.41, 3.86], [8.58, 9.41, 3.89], [10.59, 8.64, 4.91], [2.89, 6.28, 4.98], [6.73, 6.22, 4.99], [6.72, 8.59, 5.08], [8.66, 3.12, 6.02], [4.81, 3.1, 6.04], [8.67, 5.47, 6.1], [4.81, 5.46, 6.1], [6.75, 2.34, 7.14], [2.88, 2.32, 7.14], [10.61, 9.41, 7.17], [6.72, 9.4, 7.28], [8.68, 8.62, 8.3], [8.68, 6.28, 8.31], [4.82, 6.22, 8.33], [4.8, 8.57, 8.39], [6.78, 3.12, 9.35], [2.88, 3.12, 9.34], [6.76, 5.5, 9.47], [2.88, 5.48, 9.45], [4.82, 2.32, 10.36], [0.96, 2.27, 10.41], [8.68, 9.42, 10.5], [4.8, 9.29, 10.66], [6.76, 6.32, 11.7], [2.84, 6.29, 11.7], [6.82, 8.67, 11.77], [10.51, 8.68, 11.78], [4.81, 3.2, 12.49], [8.66, 2.99, 12.56], [4.8, 5.52, 12.72], [8.65, 5.4, 12.72], [2.96, 2.44, 13.72], [6.66, 2.44, 13.7], [3.58, 0.15, 13.92], [6.04, 0.15, 13.92], [4.81, 5.44, 15.07], [8.66, 5.26, 15.06], [6.68, 4.03, 15.47], [2.93, 4.04, 15.48], [6.84, 8.62, 16.03], [10.47, 8.61, 16.03], [4.81, 7.4, 16.39], [8.66, 7.15, 16.42], [6.67, 3.11, 17.62], [2.95, 3.11, 17.63], [6.03, 0.82, 17.67], [3.58, 0.82, 17.68], [4.81, 6.44, 18.62], [8.66, 6.25, 18.63], [8.66, 3.85, 18.68], [4.81, 4.06, 18.72], [10.56, 7.09, 19.75], [6.76, 7.1, 19.77], [6.66, 0.02, 19.81], [2.97, 0.02, 19.83], [0.95, 0.79, 20.85], [8.66, 3.15, 20.92], [4.82, 3.21, 20.94], [4.82, 0.84, 21.03], [2.88, 6.31, 21.97], [6.74, 6.32, 21.98], [2.88, 3.96, 22.04], [6.75, 3.96, 22.05], [4.8, 7.09, 23.07], [8.67, 7.1, 23.08], [0.94, 0.02, 23.12], [4.83, 0.04, 23.23], [2.86, 0.82, 24.24], [2.88, 3.17, 24.26], [6.74, 3.18, 24.28], [6.76, 0.83, 24.34], [4.8, 6.3, 25.28], [8.68, 6.31, 25.29], [4.8, 3.93, 25.39], [8.67, 3.94, 25.4], [6.73, 7.12, 26.31], [10.59, 7.16, 26.36], [2.87, 0.03, 26.45], [6.75, 0.06, 26.6], [4.78, 3.13, 27.64], [8.69, 3.13, 27.64], [4.74, 0.77, 27.7], [1.03, 0.77, 27.73], [6.74, 6.23, 28.44], [2.89, 6.42, 28.54], [6.74, 3.91, 28.66], [2.89, 4.06, 28.68], [8.58, 7.0, 29.66], [4.89, 7.0, 29.67], [7.97, 9.28, 29.86], [5.51, 9.28, 29.87], [10.58, 12.42, 2.67], [6.74, 12.61, 2.69], [6.74, 15.01, 2.74], [10.59, 14.8, 2.77], [4.84, 11.76, 3.81], [8.64, 11.76, 3.83], [8.74, 18.84, 3.86], [12.43, 18.83, 3.88], [14.45, 18.06, 4.91], [6.74, 15.71, 4.98], [10.58, 15.65, 4.99], [10.57, 18.02, 5.08], [12.52, 12.55, 6.02], [8.65, 12.54, 6.04], [12.52, 14.9, 6.09], [8.65, 14.89, 6.1], [10.6, 11.77, 7.13], [6.72, 11.76, 7.14], [14.46, 18.84, 7.18], [10.57, 18.82, 7.28], [12.54, 18.04, 8.3], [12.52, 15.69, 8.31], [8.68, 15.68, 8.32], [8.64, 18.03, 8.4], [10.6, 12.56, 9.34], [6.7, 12.55, 9.35], [10.61, 14.92, 9.45], [6.75, 14.96, 9.45], [8.65, 11.76, 10.36], [4.8, 11.58, 10.38], [12.53, 18.84, 10.5], [8.65, 18.8, 10.66], [10.61, 15.73, 11.69], [6.7, 15.75, 11.69], [10.66, 18.1, 11.75], [14.35, 18.08, 11.79], [8.66, 12.64, 12.49], [12.51, 12.43, 12.6], [8.65, 14.95, 12.71], [12.5, 14.79, 12.73], [6.81, 11.88, 13.71], [10.5, 11.87, 13.72], [7.42, 9.59, 13.92], [9.89, 9.59, 13.93], [8.66, 14.87, 15.06], [12.51, 14.72, 15.07], [10.54, 13.47, 15.47], [6.79, 13.46, 15.47], [10.69, 18.05, 16.03], [14.33, 18.05, 16.03], [8.66, 16.83, 16.39], [12.51, 16.59, 16.44], [10.52, 12.54, 17.62], [6.8, 12.54, 17.63], [9.88, 10.24, 17.67], [7.43, 10.24, 17.68], [8.66, 15.87, 18.61], [12.51, 15.68, 18.64], [12.51, 13.28, 18.68], [8.66, 13.49, 18.72], [14.41, 16.52, 19.76], [10.61, 16.53, 19.77], [10.51, 9.45, 19.81], [6.82, 9.45, 19.83], [4.8, 10.22, 20.85], [12.51, 12.58, 20.92], [8.66, 12.64, 20.94], [8.68, 10.27, 21.03], [6.73, 15.74, 21.96], [10.59, 15.75, 21.99], [6.73, 13.39, 22.04], [10.6, 13.39, 22.05], [8.65, 16.52, 23.07], [12.52, 16.54, 23.08], [4.79, 9.45, 23.12], [8.68, 9.46, 23.23], [6.71, 10.25, 24.24], [6.73, 12.6, 24.26], [10.59, 12.61, 24.28], [10.61, 10.26, 24.34], [8.64, 15.73, 25.28], [12.52, 15.74, 25.29], [8.65, 13.36, 25.39], [12.52, 13.37, 25.4], [10.58, 16.55, 26.31], [14.44, 16.59, 26.36], [6.72, 9.46, 26.45], [10.6, 9.49, 26.6], [8.63, 12.56, 27.64], [12.54, 12.56, 27.64], [8.59, 10.2, 27.7], [4.88, 10.2, 27.73], [10.58, 15.66, 28.44], [6.74, 15.85, 28.54], [10.58, 13.34, 28.66], [6.74, 13.49, 28.68], [12.43, 16.42, 29.66], [8.74, 16.43, 29.67], [11.82, 18.71, 29.86], [9.36, 18.71, 29.87], [8.8, 4.42, 10.52]]}, "run_times": ["search for forms and paths on the learned potential PET-MAD (225 atoms): 6,969 s on 16 vCPUs (Intel Xeon 6975P-C).", "r²SCAN relaxations of forms, paths and saddles in the DFT code, 11 runs (225 atoms): 20 to 158 s each on one H100.", "search for forms and paths on the learned potential PET-MAD, 9 runs (217 to 225 atoms): 2 to 749 s each on 8 vCPUs (AMD EPYC 9755).", "force constants on the learned potential PET-MAD, from which DFT's optimiser starts, 4 runs (225 atoms): 68 to 312 s each on 8 vCPUs (AMD EPYC 9755).", "r²SCAN single point, with a search for lower electronic states, in the DFT code, 18 runs (217 to 225 atoms): 19 to 26 s each on one H100.", "HSE06 stresses of the perfect crystal, for its lattice, in the DFT code (2 atoms): 7 s on 16 vCPUs (AMD EPYC).", "HSE06 single point, with a search for lower electronic states, in the DFT code, 8 runs (217 to 225 atoms): 31 to 44 s each on one H100.", "r²SCAN electronic permittivity of the perfect crystal (2 atoms): 3 s on 16 vCPUs (AMD EPYC).", "DD-PBE0 stresses of the perfect crystal, for its lattice, in the DFT code (2 atoms): 12 s on 16 vCPUs (AMD EPYC).", "DD-PBE0 single point, with a search for lower electronic states, in the DFT code, 9 runs (216 to 225 atoms): 31 to 46 s each on one H100.", "PBEsol stresses of the perfect crystal, for its lattice, in the DFT code (2 atoms): 3 s on 16 vCPUs (AMD EPYC).", "PBEsol single point, with a search for lower electronic states, in the DFT code, in which at least one calculation stopped for want of memory, 5 runs: 549 to 792 s each on 8 vCPUs (AMD EPYC 9755).", "PBEsol single point, with a search for lower electronic states, in the DFT code, 8 runs (216 to 225 atoms): 13 to 14 s each on one H100.", "r²SCAN single point, with a search for lower electronic states, in the DFT code, 2 runs (216 to 224 atoms): 346 to 492 s each on 16 vCPUs (AMD EPYC 9755, Intel Xeon 6975P-C).", "PBEsol single point, with a search for lower electronic states, in the DFT code (224 atoms): 611 s on 8 vCPUs (AMD EPYC 9755).", "r²SCAN band edges of the perfect crystal (2 atoms): 2 s on 16 vCPUs (AMD EPYC 9755).", "HSE06 band edges of the perfect crystal (2 atoms): 5 s on 16 vCPUs (AMD EPYC).", "DD-PBE0 band edges of the perfect crystal (2 atoms): 5 s on 16 vCPUs (AMD EPYC).", "PBEsol band edges of the perfect crystal (2 atoms): 4 s on 16 vCPUs (AMD EPYC).", "r²SCAN relaxations of forms, paths and saddles in the DFT code, 2 runs (217 atoms): 620 to 1,121 s each on 16 vCPUs (AMD EPYC 9755).", "HSE06 single point, with a search for lower electronic states, in the DFT code (216 atoms): 28 s on one H200."]}